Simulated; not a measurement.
{"formula": "Fe4Zn3", "space_group": "I4/mmm", "property": "orbital make-up of the electronic states", "method": {"name": "r²SCAN, with Löwdin's projections of the states", "program": "our DFT code", "known_error": "In our tests on 61 crystals, our DFT code and VASP agreed within 0.05 eV on a centre and 1 point on a share nine times in ten, but another choice of orbitals often changes a share by 10 to 60% of itself, and typically moves a centre by 0.1 eV, or by 0.3 for an early metal's d and 0.7 for a metal's p."}, "notes": ["Our DFT code projects the states on free atoms' orbitals, made orthogonal by Löwdin's method, and our own script averages over energy, so counts and shares are approximate.", "A shell's centre is the mean energy of the middle 80% of its filled states, over all its element's atoms, and its marks are the means around their 10% and 90% points. Its count includes its share of the bonds, so a formally empty shell has one too.", "In our tests against measurement (in arXiv:1505.05245 and arXiv:2007.11150), r²SCAN put the d states of Zn and Cd 1.6 to 3.2 eV too high.", "Energies are from the Fermi level, and states are counted down to −12 eV, or −17 for Zn 3d. A shell may have gaps between its marks, so its centre is a mean and needn't be a level. Weight in a distant band can pull a mark far out, and the centre too.", "Densities of states are of both spins, and are converged to about 5%, except beside narrow peaks and in dips. Those at the Fermi level are averaged over about 0.1 eV, so beside a steep edge they take in its tail.", "The rest of the states lies in shells that aren't named, such as most elements' outer s, or in no orbital, as between the atoms. Most metals' empty p shells aren't projected on, so their neighbours' counts and shares take in part of that weight.", "The remaining notes are on the crystal's structure and ground state.", "r²SCAN puts the magnetic metals Cr, Fe and Co too low in energy beside many of their compounds, so one that has been made can seem unstable, most of all where that element is among its competing phases.", "r²SCAN can give a metal moments that are too large, or that the real one lacks, and can choose the wrong order."], "values": {"filled_shells": {"Fe 3d": {"electrons_per_atom": 6.8, "centre_eV": -2.53, "lower_mark_eV": -4.5, "upper_mark_eV": -0.8}, "Zn 3d": {"electrons_per_atom": 10.0, "centre_eV": -7.56, "lower_mark_eV": -8.1, "upper_mark_eV": -7.1}}, "states_at_the_fermi_level_per_eV_per_atom": 0.55, "mean_states_per_eV_per_atom_in_ranges_from_the_fermi_level": {"−1.5 to 0 eV": 0.85, "−0.3 to 0 eV": 0.58, "0 to 0.3 eV": 0.57, "0 to 1.5 eV": 0.5}, "shares_at_the_fermi_level_percent": {"Fe 3d": 71, "Zn 3d": 1, "the rest": 28}, "states_at_the_fermi_level_per_eV_per_atom_of_its_element": {"Fe 3d": 0.68, "Zn 3d": 0.015}}, "structure": {"cell": {"a": 2.979, "c": 19.939}, "sites": [["Fe", "4e", 0, 0, 0.1356], ["Fe", "4e", 0, 0, 0.4248], ["Zn", "2a", 0, 0, 0], ["Zn", "4e", 0, 0, 0.2893]], "relaxed_in": "r²SCAN", "starting_structure": "a calculated one from the Alexandria database"}, "ground_state": {"method": "r²SCAN", "program": "our DFT code", "energy_above_hull_meV_per_atom": 58, "magnetic_order": "antiferromagnetic"}, "notes_on_the_results": {"notes": ["Within 1.5 eV of the Fermi level the density of states, per eV and atom and averaged over about 0.1 eV, is highest (1.45) at −1.45 eV. Within 1.5 eV of the Fermi level it is lowest (0.30) at +0.55 eV."]}, "run_times": {"this_property": ["Our DFT code, r²SCAN single point with density of states (14 atoms, 432 k-points, 1,936-point k-mesh for the density of states, spin-polarised): 57 s on 16 vCPUs (Intel Xeon)."]}}